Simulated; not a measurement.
{"formula": "Na2TlCdF8", "space_group": "Pmmm", "property": "plasma frequency and Fermi velocity", "method": {"name": "r²SCAN", "program": "The DFT code and BoltzTraP2 26.3.1", "known_error": "In our tests on 28 metals, its plasma frequencies missed the measured ones by 13% in the median and were mostly too high, most of all in the magnets Fe and FeSn, at 1.7 and 2.6 times the measured."}, "notes": ["BoltzTraP2 interpolated the bands from 1521 irreducible k-points. The sums over the Fermi surface are at 300 K, without spin–orbit coupling. The plasma frequency is Drude's, unscreened. All electrons are taken to have one mean free path λ, which isn't calculated. Correlations that make electrons heavier are left out.", "These are the figures of the magnetic order that is given, and can change much with that order.", "The remaining notes are on the crystal's structure and ground state.", "Without a U, r²SCAN can turn an insulating oxide or halide with moments into a metal.", "r²SCAN can give a metal moments that are too large, or that the real one lacks, and can choose the wrong order."], "caution": "The crystal's structure or ground state is in some doubt; see the notes after the results.", "values": {"plasma_frequency_eV": 1.18, "rms_fermi_velocity_1e5_m_per_s": 1.08, "resistivity_times_mean_free_path_1e-16_ohm_m2": 41.6, "lowest_plasma_frequency_eV": 0.68, "highest_plasma_frequency_eV": 1.45, "resistivity_times_mean_free_path_along_best_axis_1e-16_ohm_m2": 29.7, "resistivity_times_mean_free_path_along_worst_axis_1e-16_ohm_m2": 94.0, "spin_polarisation_of_current_percent": -100}, "structure": {"cell": {"a": 3.756, "b": 5.473, "c": 7.498}, "sites": [["Na", "2q", 0, 0, 0.2507], ["Tl", "1f", 0.5, 0.5, 0], ["Cd", "1h", 0.5, 0.5, 0.5], ["F", "2m", 0, 0.2637, 0], ["F", "2n", 0, 0.2657, 0.5], ["F", "4v", 0.5, 0.2626, 0.2458]], "relaxed_in": "r²SCAN", "starting_structure": "a calculated one from the Alexandria database"}, "ground_state": {"method": "r²SCAN", "program": "dft", "energy_above_hull_meV_per_atom": 50, "magnetic_order": "ferromagnetic", "kind_of_order_is_decided_in_this_method": false}, "notes_on_the_results": {"notes": ["The plasma frequency is 1.45 eV along a, 1.27 along c and 0.68 along b, with a root mean square of 1.18.", "The resistivity times λ is 29.7 × 10⁻¹⁶ Ω m² along a, 36.0 along c and 94.0 along b, with a harmonic mean of 41.6.", "The mean plasma frequency is 0.02 eV for the majority spin and 1.18 eV for the minority spin, which add in squares. In these sums the two spins have 0.00 and 0.59 states per eV and atom. With one relaxation time, the current's spin polarisation is 100%, in favour of the minority spin.", "The remaining notes are on the crystal's structure and ground state.", "The magnetic order is undecided, since the lowest states are too close to rank with confidence.", "The ground state's Fermi level lies about 0.2 eV below a gap of about 3.3 eV, with 1 hole between them for every 12 atoms."]}, "run_times": {"this_property": ["r²SCAN single point with band energies, 9 runs (12 atoms, 672 k-points, spin-polarised): from 24 s (bands at 320 k-points) to 50 s (bands at 507 k-points) on 16 vCPUs (Intel Xeon), summing to 5.7 min.", "BoltzTraP2, band interpolation and Boltzmann transport, 4 runs (12 atoms): from 7 s (15 bands, 96 irreducible k-points) to 19 s (16 bands, 1,521 irreducible k-points) on 4 vCPUs (Intel Xeon), summing to 42 s.", "Together these used 94 vCPU-minutes."]}}